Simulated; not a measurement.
{"formula": "NbVSe4", "space_group": "P2/m", "property": "electric field gradients and quadrupole couplings", "method": {"name": "r²SCAN+rVV10", "program": "dft", "known_error": "In our tests on 74 crystals, none a known magnet or with a U, 83 quadrupole couplings lay typically 10% from the measured ones, but small ones can be far off, and in four salts with nearly degenerate d orbitals Fe's Mössbauer splittings were mostly 1.6 to 3 times too large."}, "notes": ["The gradients are for atoms at rest. Vzz is the tensor's principal value of largest size. A coupling is the size of eQVzz/h, for the isotope's tabulated quadrupole moment Q (Stone, IAEA, INDC(NDS)-0833, 2021). A site's number counts its element's sites in the structure's order.", "The remaining notes are on the crystal's structure and ground state.", "Without a U, r²SCAN+rVV10 can turn an insulating sulfide or selenide with moments into a metal, as r²SCAN did GaV₄S₈ in our tests, though most such metals had no gap in HSE06 either.", "r²SCAN+rVV10 can give a metal moments that are too large, or that the real one lacks, and can choose the wrong order."], "caution": "Some of these results are doubtful; see the notes after them.", "values": {"sites": {"Nb": {"Vzz_1e21_V_per_m2": -7.28, "asymmetry": 0.04, "Vzz_axis": "at 61° to its shortest bond (to Se)", "isotope": "93Nb", "quadrupole_coupling_size_MHz": 56.3, "highest_NQR_line_MHz": 9.39}, "V": {"Vzz_1e21_V_per_m2": -4.98, "asymmetry": 0.03, "isotope": "51V", "quadrupole_coupling_size_MHz": 6.27, "highest_NQR_line_MHz": 1.34}, "Se1": {"Vzz_1e21_V_per_m2": -8.15, "asymmetry": 0.53}, "Se2": {"Vzz_1e21_V_per_m2": -7.19, "asymmetry": 0.19}}}, "structure": {"cell": {"a": 6.01, "b": 3.447, "c": 6.685, "beta": 107.27}, "sites": [["Nb", "1a", 0, 0, 0], ["V", "1e", 0.5, 0.5, 0], ["Se", "2m", 0.2588, 0, 0.7534], ["Se", "2n", 0.2564, 0.5, 0.2533]], "relaxed_in": "r²SCAN+rVV10", "starting_structure": "a calculated one from the Alexandria database"}, "ground_state": {"method": "r²SCAN+rVV10", "program": "dft", "energy_above_hull_meV_per_atom": 34, "magnetic_order": "antiferromagnetic"}, "notes_on_the_results": {"notes": ["By Löwdin's projections, Nb's d orbitals hold 4.01 electrons, and dxy + dx²−y² − (dxz + dyz)/2 − dz² is −0.13, with z along the axis of Vzz. These counts move charge from anions to cations, so they compare only between sites with like neighbours, and to about 0.03 electron. A positive imbalance makes Vzz more positive, but uneven p orbitals, which aren't counted, often outweigh it.", "At V, Se1 and Se2, a coarser mesh of k-points may change the gradient by up to a quarter, or by 0.04 × 10²¹ V/m² where it is small.", "The gradients are those of the magnetic state, whose order, uneven filling of the orbitals or slight distortion can give a site a gradient or an asymmetry that the structure's symmetry forbids. Where it makes a site's atoms differ, the largest is given. Vzz runs from −8.15 to −7.79 at Se1. An NQR line leaves out the hyperfine field of that order, which would split it.", "The remaining notes are on the crystal's structure and ground state.", "In its magnetic order, a distortion shifts atoms by up to 0.01 Å, which is averaged out in the structure that is given."]}, "run_times": {"this_property": ["r²SCAN+rVV10 single point with electric field gradients, 2 runs (24 atoms, spin-polarised): 80 s (168 k-points) and 1.8 min (360 k-points) on 16 vCPUs (AMD EPYC).", "r²SCAN+rVV10 single point (24 atoms, 192 k-points, spin-polarised): 2.6 min on 16 vCPUs (AMD EPYC).", "Together these used 92 vCPU-minutes."]}}